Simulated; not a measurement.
{"formula": "CaGa4Al", "space_group": "P6/mmm", "property": "plasma frequency and Fermi velocity", "method": {"name": "r²SCAN", "program": "The DFT code and BoltzTraP2 26.3.1", "known_error": "In our tests on 28 metals, its plasma frequencies missed the measured ones by 13% in the median and were mostly too high, most of all in the magnets Fe and FeSn, at 1.7 and 2.6 times the measured."}, "notes": ["BoltzTraP2 interpolated the bands from 2415 irreducible k-points. The sums over the Fermi surface are at 300 K, without spin–orbit coupling. The plasma frequency is Drude's, unscreened. All electrons are taken to have one mean free path λ, which isn't calculated. Correlations that make electrons heavier are left out."], "structure": {"cell": {"a": 4.489, "c": 6.54}, "sites": [["Ca", "1a", 0, 0, 0], ["Ga", "4h", "1/3", "2/3", 0.2891], ["Al", "1b", 0, 0, 0.5]], "relaxed_in": "r²SCAN", "starting_structure": "a calculated one from the Alexandria database"}, "values": {"plasma_frequency_eV": 7.57, "rms_fermi_velocity_1e5_m_per_s": 11.2, "resistivity_times_mean_free_path_1e-16_ohm_m2": 10.2, "lowest_plasma_frequency_eV": 5.12, "highest_plasma_frequency_eV": 8.54, "resistivity_times_mean_free_path_along_best_axis_1e-16_ohm_m2": 8.43, "resistivity_times_mean_free_path_along_worst_axis_1e-16_ohm_m2": 17.5}, "ground_state": {"method": "r²SCAN", "program": "dft", "energy_above_hull_meV_per_atom": 103, "magnetic_order": "none"}, "notes_on_the_results": {"notes": ["The plasma frequency is 8.54 eV in the ab plane and 5.12 along c, with a root mean square of 7.57. On their own k-mesh, these sums have 0.33 states per eV and atom at the Fermi level.", "The resistivity times λ is 8.43 × 10⁻¹⁶ Ω m² in the ab plane and 17.5 along c, with a harmonic mean of 10.2."]}, "run_times": {"this_property": ["r²SCAN single point with band energies, 2 runs (6 atoms, 486 k-points): 6 s (bands at 162 k-points) and 7 s (bands at 64 k-points) on 4 vCPUs (AMD EPYC).", "r²SCAN single point with band energies, 7 runs (6 atoms, 486 k-points): from 5 s (bands at 320 k-points) to 27 s (bands at 2,415 k-points) on 16 vCPUs, summing to 68 s.", "BoltzTraP2, band interpolation and Boltzmann transport, 5 runs (6 atoms): from 13 s (6 bands, 162 irreducible k-points) to 1.7 min (6 bands, 2,415 irreducible k-points) on 4 vCPUs (AMD EPYC), summing to 3.0 min.", "Together these used 31 vCPU-minutes."]}}